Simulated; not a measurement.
{"formula": "Ca3Ag4Si2", "space_group": "C2/m", "property": "electric field gradients and quadrupole couplings", "method": {"name": "r²SCAN", "program": "dft", "known_error": "In our tests on 74 crystals, 83 quadrupole couplings of various elements lay typically 10% from the measured ones, and within 25% four times in five, though small ones can be far off."}, "notes": ["The gradients are for atoms at rest. Vzz is the tensor's principal value of largest size. A coupling is the size of eQVzz/h, for the isotope's tabulated quadrupole moment Q (Stone, IAEA, INDC(NDS)-0833, 2021). A site's number counts its element's sites in the structure's order."], "caution": "Some of these results are doubtful; see the notes after them.", "structure": {"cell": {"a": 10.951, "b": 4.493, "c": 8.67, "beta": 107.79}, "sites": [["Ca", "2a", 0, 0, 0], ["Ca", "4i", 0.3296, 0, 0.3405], ["Ag", "4i", 0.0557, 0, 0.3756], ["Ag", "4i", 0.2929, 0, 0.9387], ["Si", "4i", 0.4052, 0, 0.723]], "relaxed_in": "r²SCAN", "starting_structure": "a calculated one from the Alexandria database"}, "values": {"sites": {"Ca1": {"Vzz_1e21_V_per_m2": 1.18, "asymmetry": 0.24, "Vzz_axis": "at 56° to its shortest bond (to Ag)", "isotope": "43Ca", "quadrupole_coupling_size_MHz": 1.17, "highest_NQR_line_MHz": 0.248}, "Ca2": {"Vzz_1e21_V_per_m2": 1.41, "asymmetry": 0.28, "Vzz_axis": "along b", "isotope": "43Ca", "quadrupole_coupling_size_MHz": 1.39, "highest_NQR_line_MHz": 0.295}, "Ag1": {"Vzz_1e21_V_per_m2": -16.2, "asymmetry": 0.68}, "Ag2": {"Vzz_1e21_V_per_m2": -10.9, "asymmetry": 0.82}, "Si": {"Vzz_1e21_V_per_m2": 2.1, "asymmetry": 0.27}}}, "ground_state": {"method": "r²SCAN", "program": "dft", "energy_above_hull_meV_per_atom": 74, "magnetic_order": "none"}, "notes_on_the_results": {"notes": ["At Ag1, Ag2 and Si, a coarser mesh of k-points may change the gradient by up to a quarter, or by 0.04 × 10²¹ V/m² where it is small.", "Where the asymmetry is near 1, Vzz's sign and axis say little."]}, "run_times": {"this_property": ["r²SCAN single point with electric field gradients, 2 runs (9 atoms): 25 s (972 k-points) and 38 s (1,944 k-points) on 16 vCPUs (Intel Xeon)."]}}